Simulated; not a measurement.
{"formula": "Ca5(BO3)3F", "space_group": "Cm", "property": "infrared spectrum", "method": {"name": "r²SCAN, from the harmonic vibrations at Γ and the Born charges", "program": "dft", "known_error": "In our tests of r²SCAN on 200 measured infrared and Raman lines of 41 crystals, half of the frequencies were within 1.6% and nine in ten within 7%, soft ones worst, but no intensity was compared with a measurement."}, "notes": ["By symmetry, the optical modes are 27A′ + 24A″, seen in both Raman and infrared spectra.", "Only a few kinds of bond are examined in naming a mode's motion, so it may also stretch others.", "The lines are at their harmonic, transverse frequencies. Stability away from Γ wasn't calculated. Intensities are areas, averaged over directions and for a mole of the formula as it's written. A relative one has the largest as 100. Brackets give the direction of the field that is absorbed. Only the main shares of the kinetic energy are given.", "The remaining notes are on the crystal's structure and ground state.", "The gap in r²SCAN is typically 20 to 30% too narrow, by our tests."], "structure": {"cell": {"a": 8.122, "b": 16.041, "c": 3.534, "beta": 100.77}, "sites": [["Ca", "2a", 0, 0, 0], ["Ca", "4b", 0.112, 0.3824, 0.2933], ["Ca", "4b", 0.235, 0.1783, 0.6357], ["B", "2a", 0.3542, 0, 0.6758], ["B", "4b", 0.4194, 0.304, 0.0495], ["O", "2a", 0.1822, 0, 0.5869], ["O", "4b", 0.0569, 0.1453, 0.06], ["O", "4b", 0.2639, 0.3272, 0.8476], ["O", "4b", 0.4321, 0.2282, 0.2368], ["O", "4b", 0.4413, 0.0742, 0.7212], ["F", "2a", 0.7952, 0, 0.3928]], "relaxed_in": "r²SCAN", "starting_structure": "a measured one from the Crystallography Open Database"}, "values": {"infrared_active_lines": 51, "strongest_line_cm-1": 1257, "its_intensity_km_per_mol": 3522, "total_intensity_km_per_mol": 12328, "highest_polar_longitudinal_frequency_cm-1": 1373, "lines": [{"frequency_cm-1": 36, "symmetry": "A″ (∥ b)", "relative_intensity": 0, "raman_active": true, "kinetic_energy": "O 57%, Ca 41%", "motion": "turns BO₃ groups"}, {"frequency_cm-1": 97, "symmetry": "A″ (∥ b)", "relative_intensity": 0, "raman_active": true, "kinetic_energy": "Ca 54%, O 44%"}, {"frequency_cm-1": 103, "symmetry": "A′ (⊥ b)", "relative_intensity": 1, "raman_active": true, "kinetic_energy": "Ca 53%, O 42%"}, {"frequency_cm-1": 117, "symmetry": "A″ (∥ b)", "relative_intensity": 4, "raman_active": true, "kinetic_energy": "O 57%, Ca 41%"}, {"frequency_cm-1": 130, "symmetry": "A′ (⊥ b)", "relative_intensity": 0, "raman_active": true, "kinetic_energy": "Ca 62%, O 25%"}, {"frequency_cm-1": 137, "symmetry": "A′ (⊥ b)", "relative_intensity": 0, "raman_active": true, "kinetic_energy": "Ca 51%, O 35%"}, {"frequency_cm-1": 138, "symmetry": "A″ (∥ b)", "relative_intensity": 0, "raman_active": true, "kinetic_energy": "Ca 74%, O 25%"}, {"frequency_cm-1": 176, "symmetry": "A′ (⊥ b)", "relative_intensity": 0, "raman_active": true, "kinetic_energy": "Ca 68%, O 25%"}, {"frequency_cm-1": 188, "symmetry": "A′ (⊥ b)", "relative_intensity": 4, "raman_active": true, "kinetic_energy": "O 52%, Ca 39%"}, {"frequency_cm-1": 198, "symmetry": "A″ (∥ b)", "relative_intensity": 1, "raman_active": true, "kinetic_energy": "O 71%, Ca 20%"}, {"frequency_cm-1": 205, "symmetry": "A′ (⊥ b)", "relative_intensity": 3, "raman_active": true, "kinetic_energy": "F 73%, Ca 18%"}, {"frequency_cm-1": 207, "symmetry": "A″ (∥ b)", "relative_intensity": 3, "raman_active": true, "kinetic_energy": "Ca 61%, O 32%"}, {"frequency_cm-1": 208, "symmetry": "A″ (∥ b)", "relative_intensity": 0, "raman_active": true, "kinetic_energy": "Ca 56%, F 23%, O 18%"}, {"frequency_cm-1": 234, "symmetry": "A″ (∥ b)", "relative_intensity": 14, "raman_active": true, "kinetic_energy": "O 55%, Ca 30%", "motion": "shifts BO₃ groups"}, {"frequency_cm-1": 237, "symmetry": "A′ (⊥ b)", "relative_intensity": 0, "raman_active": true, "kinetic_energy": "O 61%, Ca 26%"}, {"frequency_cm-1": 246, "symmetry": "A′ (⊥ b)", "relative_intensity": 10, "raman_active": true, "kinetic_energy": "Ca 54%, O 35%"}, {"frequency_cm-1": 248, "symmetry": "A″ (∥ b)", "relative_intensity": 0, "raman_active": true, "kinetic_energy": "O 52%, Ca 40%"}, {"frequency_cm-1": 255, "symmetry": "A′ (⊥ b)", "relative_intensity": 0, "raman_active": true, "kinetic_energy": "O 64%, Ca 21%"}, {"frequency_cm-1": 265, "symmetry": "A″ (∥ b)", "relative_intensity": 6, "raman_active": true, "kinetic_energy": "O 38%, F 38%, Ca 20%"}, {"frequency_cm-1": 278, "symmetry": "A′ (⊥ b)", "relative_intensity": 14, "raman_active": true, "kinetic_energy": "Ca 41%, O 34%, F 16%"}, {"frequency_cm-1": 278, "symmetry": "A″ (∥ b)", "relative_intensity": 0, "raman_active": true, "kinetic_energy": "O 78%, Ca 17%", "motion": "turns BO₃ groups"}, {"frequency_cm-1": 285, "symmetry": "A′ (⊥ b)", "relative_intensity": 13, "raman_active": true, "kinetic_energy": "Ca 41%, F 32%, O 26%"}, {"frequency_cm-1": 287, "symmetry": "A′ (⊥ b)", "relative_intensity": 5, "raman_active": true, "kinetic_energy": "O 65%, Ca 21%", "motion": "shifts BO₃ groups"}, {"frequency_cm-1": 295, "symmetry": "A″ (∥ b)", "relative_intensity": 0, "raman_active": true, "kinetic_energy": "O 46%, Ca 42%"}, {"frequency_cm-1": 298, "symmetry": "A′ (⊥ b)", "relative_intensity": 0, "raman_active": true, "kinetic_energy": "Ca 47%, O 45%"}, {"frequency_cm-1": 301, "symmetry": "A″ (∥ b)", "relative_intensity": 5, "raman_active": true, "kinetic_energy": "O 63%, Ca 28%"}, {"frequency_cm-1": 309, "symmetry": "A″ (∥ b)", "relative_intensity": 0, "raman_active": true, "kinetic_energy": "O 72%, Ca 25%", "motion": "turns BO₃ groups"}, {"frequency_cm-1": 314, "symmetry": "A′ (⊥ b)", "relative_intensity": 5, "raman_active": true, "kinetic_energy": "O 48%, Ca 45%"}, {"frequency_cm-1": 314, "symmetry": "A″ (∥ b)", "relative_intensity": 5, "raman_active": true, "kinetic_energy": "Ca 50%, O 42%"}, {"frequency_cm-1": 327, "symmetry": "A′ (⊥ b)", "relative_intensity": 14, "raman_active": true, "kinetic_energy": "O 54%, Ca 39%"}, {"frequency_cm-1": 327, "symmetry": "A′ (⊥ b)", "relative_intensity": 4, "raman_active": true, "kinetic_energy": "O 55%, Ca 36%"}, {"frequency_cm-1": 339, "symmetry": "A′ (⊥ b)", "relative_intensity": 8, "raman_active": true, "kinetic_energy": "O 66%, Ca 28%"}, {"frequency_cm-1": 349, "symmetry": "A″ (∥ b)", "relative_intensity": 3, "raman_active": true, "kinetic_energy": "Ca 45%, O 44%"}, {"frequency_cm-1": 589, "symmetry": "A″ (∥ b)", "relative_intensity": 0, "raman_active": true, "kinetic_energy": "O 89%", "motion": "bends BO₃ groups"}, {"frequency_cm-1": 598, "symmetry": "A′ (⊥ b)", "relative_intensity": 0, "raman_active": true, "kinetic_energy": "O 90%", "motion": "bends BO₃ groups"}, {"frequency_cm-1": 600, "symmetry": "A″ (∥ b)", "relative_intensity": 0, "raman_active": true, "kinetic_energy": "O 89%", "motion": "bends BO₃ groups"}, {"frequency_cm-1": 604, "symmetry": "A′ (⊥ b)", "relative_intensity": 0, "raman_active": true, "kinetic_energy": "O 89%", "motion": "bends BO₃ groups"}, {"frequency_cm-1": 617, "symmetry": "A″ (∥ b)", "relative_intensity": 0, "raman_active": true, "kinetic_energy": "O 92%", "motion": "bends BO₃ groups"}, {"frequency_cm-1": 624, "symmetry": "A′ (⊥ b)", "relative_intensity": 0, "raman_active": true, "kinetic_energy": "O 89%", "motion": "bends BO₃ groups"}, {"frequency_cm-1": 737, "symmetry": "A′ (⊥ b)", "relative_intensity": 5, "raman_active": true, "kinetic_energy": "B 79%, O 21%", "motion": "bends BO₃ groups"}, {"frequency_cm-1": 747, "symmetry": "A″ (∥ b)", "relative_intensity": 0, "raman_active": true, "kinetic_energy": "B 80%, O 20%", "motion": "bends BO₃ groups"}, {"frequency_cm-1": 748, "symmetry": "A′ (⊥ b)", "relative_intensity": 9, "raman_active": true, "kinetic_energy": "B 80%, O 20%", "motion": "bends BO₃ groups"}, {"frequency_cm-1": 941, "symmetry": "A″ (∥ b)", "relative_intensity": 0, "raman_active": true, "kinetic_energy": "O 99%", "motion": "stretches B–O symmetrically"}, {"frequency_cm-1": 943, "symmetry": "A′ (⊥ b)", "relative_intensity": 0, "raman_active": true, "kinetic_energy": "O 99%", "motion": "stretches B–O symmetrically"}, {"frequency_cm-1": 949, "symmetry": "A′ (⊥ b)", "relative_intensity": 0, "raman_active": true, "kinetic_energy": "O 99%", "motion": "stretches B–O symmetrically"}, {"frequency_cm-1": 1231, "symmetry": "A′ (⊥ b)", "relative_intensity": 16, "raman_active": true, "kinetic_energy": "B 73%, O 27%", "motion": "stretches B–O antisymmetrically"}, {"frequency_cm-1": 1238, "symmetry": "A″ (∥ b)", "relative_intensity": 76, "raman_active": true, "kinetic_energy": "B 75%, O 25%", "motion": "stretches B–O antisymmetrically"}, {"frequency_cm-1": 1257, "symmetry": "A′ (⊥ b)", "relative_intensity": 100, "raman_active": true, "kinetic_energy": "B 75%, O 25%", "motion": "stretches B–O antisymmetrically"}, {"frequency_cm-1": 1308, "symmetry": "A″ (∥ b)", "relative_intensity": 11, "raman_active": true, "kinetic_energy": "B 74%, O 25%", "motion": "stretches B–O antisymmetrically"}, {"frequency_cm-1": 1340, "symmetry": "A′ (⊥ b)", "relative_intensity": 0, "raman_active": true, "kinetic_energy": "B 72%, O 28%", "motion": "stretches B–O antisymmetrically"}, {"frequency_cm-1": 1341, "symmetry": "A″ (∥ b)", "relative_intensity": 0, "raman_active": true, "kinetic_energy": "B 70%, O 29%", "motion": "stretches B–O antisymmetrically"}]}, "ground_state": {"method": "r²SCAN", "program": "dft", "energy_above_hull_meV_per_atom": 4, "magnetic_order": "none"}, "notes_on_the_results": {"notes": ["The Born charges, as means over directions and each element's atoms, are 2.38 for Ca, 1.97 for B, −1.84 for O and −1.28 for F. A line's dipole needn't follow from the mean Born charges, since their principal values run from 0.45 to 2.93 for B and from −2.62 to −1.35 for O."]}, "run_times": {"this_property": ["r²SCAN DFPT Γ-point phonons, permittivity and Born charges with their ground state (18 atoms, 48 k-points, further k-points of its own for the field's response): 5 s on one H100 GPU."]}}